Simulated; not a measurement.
{"formula": "BaCa5Au6", "space_group": "P2/m", "property": "relaxed structure and formation energy", "method": {"name": "r²SCAN", "program": "dft", "known_error": "On alloys and other crystals with few anions or none in our tests, it missed measured formation enthalpies by 0.05 eV per atom and volumes by 1.5% on average. Its competing phases and elements may have used any of our builds. Put on one zero, their energies agreed within 0.13 meV per atom in nine of ten, but about one magnetic run in fifty ended in another state."}, "notes": ["A learned potential took the relaxation's first steps, and DFT finished it. No distortion of lower symmetry was looked for, except any that an order of spins or orbitals brings, so the crystal may be unstable against one.", "The values with spin–orbit coupling rest on a further run, with no atom moved. All the others leave it out.", "The hull is built from a list of measured and predicted phases of these elements, in the same method. Most of those were relaxed by a learned potential and then loosely by DFT, which in a few left the potential's cell as it was.", "In our tests the cohesive energies of 22 transition metals missed by 0.4 eV per atom on average, and a compound carries its elements' errors in proportion.", "The states at the Fermi level are averaged over about 0.1 eV.", "A label such as Ca1 counts that element's sites, in the structure's order.", "The formation energy is relative to bcc Ba, fcc Ca and fcc Au.", "Our list of phases has no other structure of this formula, so none was compared."], "structure": {"cell": {"a": 5.205, "b": 7.324, "c": 8.225, "beta": 108.1}, "sites": [["Ba", "1a", 0, 0, 0], ["Ca", "1b", 0, 0.5, 0], ["Ca", "2m", 0.3303, 0, 0.6605], ["Ca", "2n", 0.3334, 0.5, 0.6666], ["Au", "2j", 0.5, 0.2754, 0], ["Au", "4o", 0.1736, 0.2617, 0.3482]], "relaxed_in": "r²SCAN", "before_relaxation": {"source": "a calculated one from the Alexandria database", "space_group": "P2/m", "cell": {"a": 5.246, "b": 7.429, "c": 8.275, "beta": 107.88}, "sites": [["Ba", "1a", 0, 0, 0], ["Ca", "1b", 0, 0.5, 0], ["Ca", "2m", 0.3309, 0, 0.6602], ["Ca", "2n", 0.3347, 0.5, 0.667], ["Au", "2j", 0.5, 0.2751, 0], ["Au", "4o", 0.1716, 0.261, 0.3485]]}}, "values": {"formation_energy_eV_per_atom": -0.781, "energy_above_hull_meV_per_atom": 61, "cohesive_energy_eV_per_atom": 3.53, "band_gap_eV": 0.0, "states_at_fermi_level_per_eV_per_atom": 0.62, "unenhanced_sommerfeld_coefficient_mJ_per_K2_per_mol_of_atoms": 1.46, "density_g_per_cm3": 8.47, "volume_Å3_per_atom": 24.83, "magnetic_order": "none", "formation_energy_with_spin_orbit_eV_per_atom": -0.783, "band_gap_with_spin_orbit_eV": 0.0, "states_at_fermi_level_with_spin_orbit_per_eV_per_atom": 0.6, "dimensions_of_bonding": 3, "is_polar": false, "nearest_neighbours_Å": {"Ca–Au": 3.04, "Ba–Au": 3.29}, "neighbours": {"Ba": "8 Au (4 at 3.29 and 4 at 3.33 Å) and 6 Ca (2 at 3.66, 2 at 3.71 and 2 at 3.73 Å)", "Ca1": "8 Au (4 at 3.08 and 4 at 3.23 Å), 2 Ba at 3.66 Å and 4 Ca (2 at 3.67 and 2 at 3.69 Å)", "Ca2": "8 Au (2 at 3.10, 4 at 3.23 and 2 at 3.33 Å), 4 Ca (1 at 3.60, 1 at 3.63 and 2 at 3.66 Å) and 2 Ba at 3.71 and 3.73 Å", "Ca3": "8 Au at 3.04 to 3.14 Å and 6 Ca (2 at 3.66, 2 at 3.67 and 2 at 3.69 Å)", "Au1": "6 Ca (4 at 3.08 and 2 at 3.33 Å), 1 Au at 3.29 Å and 2 Ba at 3.29 Å", "Au2": "7 Ca at 3.04 to 3.23 Å, 1 Ba at 3.33 Å and 3 Au (1 at 3.49, 1 at 3.51 and 1 at 3.54 Å)"}, "lowest_mixture_of_other_formulas": [{"formula": "CaAu", "space_group": "P2_1/m", "share_of_atoms": 0.833, "formation_energy_eV_per_atom": -0.853, "structure_is_by_analogy": true}, {"formula": "BaAu", "space_group": "Pnma", "share_of_atoms": 0.167, "formation_energy_eV_per_atom": -0.789, "structure_is_from": "the Materials Project"}], "energy_above_that_mixture_meV_per_atom": 61}, "notes_on_the_results": {"notes": ["The crystal's structure is within 0.1 Å of space group Cmmm.", "No lower state came from starting with parallel spins."]}, "run_times": {"relaxation_and_ground_state": ["The learned potential PET-MAD, first guess at the structure, which DFT may not use (12 atoms): 15 s on 4 vCPUs (AMD EPYC).", "r²SCAN single point, 2 runs (12 atoms): 18 s (36 k-points, spin-polarised) and 28 s (120 k-points, light settings) on 4 vCPUs.", "r²SCAN single point, 2 runs (12 atoms, 120 k-points, spin-polarised, light settings): 13 to 14 s each on 16 vCPUs (AMD EPYC).", "r²SCAN relaxation, 2 runs (12 atoms): 16 s (144 k-points, 6 steps) and 27 s (320 k-points, 4 steps) on 16 vCPUs (AMD EPYC).", "r²SCAN single point with band energies (12 atoms, 144 k-points, bands at 220 k-points): 21 s on 16 vCPUs (AMD EPYC).", "r²SCAN single point with density of states (12 atoms, 72 k-points, 576-point k-mesh for the density of states): 19 s on 16 vCPUs (AMD EPYC).", "r²SCAN+SOC single point with density of states (12 atoms, 72 k-points, 576-point k-mesh for the density of states): 64 s on 16 vCPUs (AMD EPYC).", "Together these used 50 vCPU-minutes."]}}